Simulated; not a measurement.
{"series": "Hf(N(CH3)2)3(Cp)* → Hf(CH3NCH2)(N(CH3)2)2(Cp)* + H* (Cp is cyclopentadienyl, C5H5), on the clean faces of conductors", "what_changes": "the face", "about": "These values are gathered from the members' own records, and the series may have further members that aren't given here. A pair of members is compared in the methods that have both. The methods disagree on it if two put it in opposite orders, each by more than any stated margin, and it's otherwise too close to tell if one is within that margin. Signs are counted likewise. A percentage is null where the mean size is within the margin. Agreement between methods doesn't show that they're right.", "quantities": [{"quantity": "the reaction's energy, in eV", "methods_and_checks": ["Plane-wave PAW DFT. rev-vdW-DF2 made the structures and vibrations, from starts that learned potentials proposed, and r²SCAN+rVV10, optB88-vdW and RPBE are single points on those structures. optB88-vdW is close kin to rev-vdW-DF2, so their agreement shows little, and RPBE has no dispersion, so it binds large fragments too weakly. A star marks what is adsorbed. Each fragment is alone in its cell on a clean face, where a film that grows is crowded and rough. Energies are electronic, with no zero-point energy unless they say so. Against 9 binding energies of H, O and small molecules on Ru, Rh and Ir, derived from measurements, the mean absolute error was 0.33 eV (29% of the mean size) in rev-vdW-DF2, 0.49 (43%) in r²SCAN+rVV10, 0.33 (29%) in optB88-vdW and 0.29 (25%) in RPBE. In rev-vdW-DF2, all of them were too strong. RPBE's error is mostly that of NH₃ and two alkanes, which it binds too weakly or not at all. In rev-vdW-DF2, 7 differences between them of over 0.2 eV (0.61 on average) were 25% off, and 100% had the right sign. So rev-vdW-DF2 missed our pass mark (0.2 eV and 25%, with differences under 50% off and 85% right in sign). Trends between faces are barely tested. No measured case had a halogen, a precursor or a large ligand, or was on Mo or a compound. In all 26 whole reactions that were checked against tabulated enthalpies (of metal halides, carbonyls and RuO₄), all four methods put the way from the gaseous precursor to the film too far uphill, by a mean 1.6 to 1.9 eV a molecule (47% to 57% of the mean size). Their spread doesn't show this error, and how it's shared among the steps is unknown."], "members": [{"member": "HfN(100)", "rev-vdW-DF2": -0.85, "r²SCAN+rVV10": -1.12, "optB88-vdW": -0.94, "RPBE": -1.12}, {"member": "HfSi(210)", "note": "Hf(N(CH3)2)3(Cp)* is taken as it lands from the gas, with no full bond from its Hf to the slab. A form with one may be much lower, and may be the one in which it lands on another face.", "rev-vdW-DF2": -0.43, "r²SCAN+rVV10": -0.43, "optB88-vdW": -0.33, "RPBE": 0.26}], "agreement": {"margin": 0.05, "all methods but RPBE": {"on_each_member's_sign": {"agree": 2, "disagree": 0}, "on_each_pair's_order": {"agree": 1, "disagree": 0}}, "all methods": {"on_each_member's_sign": {"agree": 1, "disagree": 1}, "on_each_pair's_order": {"agree": 1, "disagree": 0}}, "r²SCAN+rVV10 against rev-vdW-DF2": {"on_each_member's_sign": {"agree": 2, "disagree": 0}, "on_each_pair's_order": {"agree": 1, "disagree": 0}, "mean_difference": -0.135, "mean_absolute_difference_as_percent_of_the_mean_size": 21.1, "mean_absolute_difference_in_changes_between_members_as_percent_of_their_mean_size": 64.3}, "optB88-vdW against rev-vdW-DF2": {"on_each_member's_sign": {"agree": 2, "disagree": 0}, "on_each_pair's_order": {"agree": 1, "disagree": 0}, "mean_difference": 0.005, "mean_absolute_difference_as_percent_of_the_mean_size": 14.8, "mean_absolute_difference_in_changes_between_members_as_percent_of_their_mean_size": 45.2}, "RPBE against rev-vdW-DF2": {"on_each_member's_sign": {"agree": 1, "disagree": 1}, "on_each_pair's_order": {"agree": 1, "disagree": 0}, "mean_difference": 0.21, "mean_absolute_difference_as_percent_of_the_mean_size": 75.0, "mean_absolute_difference_in_changes_between_members_as_percent_of_their_mean_size": 228.6}}}, {"quantity": "the barrier, as the rise from the reactants to the highest of them, the top and the products, in eV", "methods_and_checks": ["Plane-wave PAW DFT. rev-vdW-DF2 made the structures and vibrations, from starts that learned potentials proposed, and r²SCAN+rVV10, optB88-vdW and RPBE are single points on those structures. optB88-vdW is close kin to rev-vdW-DF2, so their agreement shows little, and RPBE has no dispersion, so it binds large fragments too weakly. A star marks what is adsorbed. Each fragment is alone in its cell on a clean face, where a film that grows is crowded and rough. Energies are electronic, with no zero-point energy unless they say so. Against 15 barriers of small molecules on Ru, Rh, Ir and NiAl, derived from measurements (three are those of functionals that match molecular beams, one of them RPBE), the mean absolute error was 0.41 eV (46% of the mean size) in rev-vdW-DF2, 0.50 (55%) in r²SCAN+rVV10, 0.35 (39%) in optB88-vdW and 0.16 (18%) in RPBE. On average rev-vdW-DF2 put the 7 from the gas 0.56 eV (77%) too low, the 5 splittings on the surface 0.29 eV (31%) too low and the 3 recombinations 0.28 eV (22%) too high. In rev-vdW-DF2, 29 differences between them of over 0.2 eV (0.87 on average) were 58% off, and 86% had the right sign. So rev-vdW-DF2 missed our pass mark (0.2 eV and 25%, with differences under 50% off and 85% right in sign). RPBE met it. Trends between faces are barely tested. No measured case had a halogen, a precursor or a large ligand, or was on Mo or a silicide. In all 26 whole reactions that were checked against tabulated enthalpies (of metal halides, carbonyls and RuO₄), all four methods put the way from the gaseous precursor to the film too far uphill, by a mean 1.6 to 1.9 eV a molecule (47% to 57% of the mean size). Their spread doesn't show this error, and how it's shared among the steps is unknown."], "members": [{"member": "HfN(100)", "rev-vdW-DF2": 1.14, "r²SCAN+rVV10": 1.15, "optB88-vdW": 1.12, "RPBE": 1.21}, {"member": "HfSi(210)", "note": "Hf(N(CH3)2)3(Cp)* is taken as it lands from the gas, with no full bond from its Hf to the slab. A form with one may be much lower, and may be the one in which it lands on another face.", "rev-vdW-DF2": 0.81, "r²SCAN+rVV10": 0.86, "optB88-vdW": 0.9, "RPBE": 1.45}], "agreement": {"margin": 0.05, "all methods but RPBE": {"on_each_member's_sign": {"agree": 2, "disagree": 0}, "on_each_pair's_order": {"agree": 1, "disagree": 0}}, "all methods": {"on_each_member's_sign": {"agree": 2, "disagree": 0}, "on_each_pair's_order": {"agree": 0, "disagree": 1}}, "r²SCAN+rVV10 against rev-vdW-DF2": {"on_each_member's_sign": {"agree": 2, "disagree": 0}, "on_each_pair's_order": {"agree": 1, "disagree": 0}, "mean_difference": 0.03, "mean_absolute_difference_as_percent_of_the_mean_size": 3.1, "mean_absolute_difference_in_changes_between_members_as_percent_of_their_mean_size": 12.1}, "optB88-vdW against rev-vdW-DF2": {"on_each_member's_sign": {"agree": 2, "disagree": 0}, "on_each_pair's_order": {"agree": 1, "disagree": 0}, "mean_difference": 0.035, "mean_absolute_difference_as_percent_of_the_mean_size": 5.6, "mean_absolute_difference_in_changes_between_members_as_percent_of_their_mean_size": 33.3}, "RPBE against rev-vdW-DF2": {"on_each_member's_sign": {"agree": 2, "disagree": 0}, "on_each_pair's_order": {"agree": 0, "disagree": 1}, "mean_difference": 0.355, "mean_absolute_difference_as_percent_of_the_mean_size": 36.4, "mean_absolute_difference_in_changes_between_members_as_percent_of_their_mean_size": 172.7}}}]}